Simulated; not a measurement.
{"material": "amorphous TeO₂", "defect": "W in place of Te", "method": "These results are calculated by density functional theory, in the hybrid HSE06 unless a key names another functional. The film is modelled by 6 periodic cells, with no surface, which were chosen from 8 for a low energy and a wide gap. First the learned potential PET-MAD-S 1.6 quenched them from the melt at about 50 K/ps, with springs to keep hot anions from pairing. r²SCAN then aged each by keeping whichever of over 100 local disturbances lowered it, and r²SCAN+rVV10 relaxed it to zero stress. Plain r²SCAN then relaxed its atoms once more. Each site is a random Te atom of a cell. The film only relaxes about the defect, and isn't melted or annealed with it, so an impurity that was there during growth may be bonded otherwise. Our plane-wave PAW DFT code relaxed each charge at fixed volume and spin, first in r²SCAN (500 eV) from distorted starts and from the neighbouring charges' structures, and then in HSE06 (450 eV) from the best of those, at Γ. Spin–orbit coupling and zero-point motion are left out. Charged cells have Kumagai and Oba's correction, and vertical levels that of Gake et al., both in our own code, with the film's dielectric constants from perturbation theory in r²SCAN, at Γ in one to three of its cells.", "known_error": "In our tests, mostly on vacancies, H and main-group guests in oxides and nitrides, a site's thermodynamic level in HSE06 moved by 0.05 eV in VASP at the same structures (root mean square), by 0.2 in a cell four times as large, and by 0.2 with 60% more starts, which moved a mean of six sites by 0.1. Most hardly moved, and a few by 1 eV or more. Those starts moved HSE06's vertical levels by 0.4 eV, and formation energies in both HSE06 and r²SCAN by 0.2, apart from two sites in Si₃N₄. Where we compared them, HSE06's gaps of such cells lay from about 1.5 eV under measured ones (SiO₂ and AlN) to about 1 over (Nb₂O₅), so whether a level near an edge is in a real film's gap isn't settled.", "check_against_measurements": "In HSE06, eleven vertical levels in amorphous oxides were 0.9 eV from measured absorption, photoemission and detrapping energies (root mean square), which misses our bar of 0.6, though an absorption also has the attraction that these leave out. The error in a change was 1.2 eV, against 2.1 for predicting none. HSE06's thermodynamic levels in two silicate glasses failed against redox potentials in melts: under 80% of pairs were in order, and changes were worse than predicting none. A melt compensates each charge and these cells don't, and the errors follow the defect's charge, by about 1 eV for each unit.", "definitions": "A level is the Fermi level at which two relaxed charges are equal in energy, whatever barrier lies between them. A vertical level keeps the atoms of its first charge, and has no attraction between electron and hole. Each method's edges are its own highest filled and lowest empty levels of the same cell with nothing added. They can be tail states, and they and the film's own traps can lie on the miscoordinated atoms that a fast quench leaves. U is the level at which a charge gains an electron less that at which it loses one. It is given only at sites where every carrier is on or beside the defect, and the spin on the W changes in both steps with no bond between anions made or broken, so its mean needn't be the difference of the mean levels. A carrier counts as spread if under about half of it lies in a sphere of 15 atoms' volume. So small a cell can't hold a shallow, hydrogen-like state. A state with no unpaired electron is spin-restricted. Each method has its own state of each charge, which is the lowest that it found, except that one with a spread carrier has to be 0.7 eV lower to count, and one with a carrier trapped elsewhere 0.5 eV. Charges that weren't tried can be lower, as the film itself can trap further carriers. A bond is any contact within 0.45 Å of the covalent radii's sum that no third atom bridges at over 80°. Formation energies have the Fermi level at the method's own valence edge, and exchange atoms with bcc W and trigonal Te. They leave out what the glass itself gained, where undoing the defect shows a gain. If the W held all the change, its formal valence would be the charge plus 4. An atom's spin or share is that in its Voronoi cell.", "charges_tried": ["+2", "+1", "0", "−1"], "site": "4 of 6", "place_angstrom": [0.45, 0.61, 3.63], "bonds_of_the_Te_that_was_there_in_r2scan": "O at 2.00, O at 2.00, O at 2.04, O at 2.15, O at 2.20 Å", "the_host_cells_atoms_by_number_of_bonds_in_r2scan": {"O": {"1": 3, "2": 59, "3": 6}, "Te": {"3": 8, "4": 15, "5": 11}}, "structure_before_relaxing_made_from_the_r2scan_host": {"lattice_angstrom": [[12.537, -0.058, 0.458], [-0.056, 11.544, 0.26], [0.458, 0.265, 11.559]], "positions_angstrom": {"O1": [10.78, 6.25, 7.0], "O2": [3.38, 7.62, 10.24], "O3": [12.35, 3.47, 6.59], "O4": [8.45, 5.75, 5.36], "O5": [10.99, 3.39, 11.59], "O6": [0.16, 9.71, 6.45], "O7": [2.92, 10.2, 11.82], "O8": [7.01, 1.0, 10.24], "O9": [11.35, 1.76, 4.79], "O10": [3.28, 4.28, 3.96], "O11": [6.28, 2.68, 6.14], "O12": [9.64, 2.76, 2.69], "O13": [7.9, 2.53, 0.79], "O14": [8.27, 0.73, 6.98], "O15": [9.73, 3.59, 6.33], "O16": [2.31, -0.44, 7.22], "O17": [4.28, 2.74, 9.45], "O18": [11.48, 2.67, 8.94], "O19": [4.43, 6.4, 12.42], "O20": [1.34, 10.95, 2.54], "O21": [1.52, 6.46, 3.62], "O22": [1.85, 5.16, 6.07], "O23": [5.46, 1.57, 0.75], "O24": [4.84, 11.61, 3.21], "O25": [7.72, 4.66, 2.72], "O26": [6.37, 2.29, 3.36], "O27": [4.58, 11.33, 9.63], "O28": [5.67, 8.5, 7.51], "O29": [2.14, 4.3, 10.76], "O30": [10.29, 7.3, 3.62], "O31": [10.35, 7.36, 0.86], "O32": [10.05, 8.6, 7.93], "O33": [11.82, 0.86, 2.49], "O34": [3.6, 8.21, 2.86], "O35": [6.98, 10.05, 10.44], "O36": [2.9, 8.18, 7.57], "O37": [4.67, 8.63, 0.32], "O38": [9.63, 0.25, 1.19], "O39": [6.56, 9.25, 3.88], "O40": [3.01, 2.3, 0.75], "O41": [5.58, 5.67, 7.06], "O42": [5.93, 11.35, 5.8], "O43": [8.91, 8.07, 10.22], "O44": [6.93, 10.94, 1.59], "O45": [7.34, 8.33, 0.96], "O46": [5.19, 3.94, 1.49], "O47": [10.16, 10.73, 6.66], "O48": [1.02, 9.2, 9.26], "O49": [8.82, 2.9, 9.76], "O50": [11.47, 10.47, 4.43], "O51": [7.74, 7.01, 8.02], "O52": [1.34, 2.24, 2.89], "O53": [12.22, 9.39, 1.2], "O54": [3.96, 9.32, 5.34], "O55": [3.1, 5.12, 8.42], "O56": [9.08, 9.53, 2.62], "O57": [1.91, 1.06, 9.57], "O58": [4.04, 6.66, 5.15], "O59": [2.25, 2.69, 7.28], "O60": [9.95, 11.22, 9.35], "O61": [6.67, 5.86, 0.29], "O62": [8.89, 8.91, 5.25], "O63": [5.78, 4.79, 4.5], "O64": [1.53, 4.6, 1.81], "O65": [11.48, 7.15, 9.66], "O66": [12.71, 0.88, 6.87], "O67": [0.73, 7.44, 10.99], "O68": [10.93, 4.95, 2.21], "Te69": [3.86, 4.52, 10.01], "Te70": [11.04, 2.03, 6.73], "Te71": [7.11, 2.78, 10.92], "Te72": [6.55, 11.16, 3.78], "Te73": [8.9, 10.4, 8.1], "Te74": [4.1, 9.6, 7.18], "Te75": [10.44, 2.04, 10.33], "Te76": [5.58, 5.74, 1.83], "Te77": [5.58, 11.17, 11.2], "Te78": [6.41, 1.03, 6.96], "Te79": [9.97, 0.86, 2.95], "Te80": [11.49, 6.75, 2.25], "Te81": [1.1, 4.16, 7.5], "Te82": [0.91, 10.87, 0.69], "Te83": [8.3, 8.12, 3.68], "Te84": [2.99, 7.88, 0.73], "Te85": [4.61, 2.18, 2.3], "Te86": [9.21, 4.03, 1.27], "Te87": [3.28, 1.3, 8.41], "Te88": [4.22, 4.83, 5.76], "Te89": [11.85, 8.58, 10.97], "Te90": [7.32, 3.64, 4.33], "Te91": [8.41, 10.08, 0.89], "Te92": [2.71, 7.94, 4.46], "Te93": [1.26, 2.94, 0.89], "Te94": [0.41, 11.0, 7.84], "Te95": [10.24, 5.22, 5.53], "Te96": [9.75, 6.88, 8.78], "Te97": [1.85, 7.46, 9.15], "Te98": [1.41, 4.57, 3.79], "Te99": [6.65, 7.13, 6.54], "Te100": [11.05, 9.24, 5.81], "Te101": [7.05, 8.03, 10.84], "W102": [0.45, 0.61, 3.63]}}, "gap_in_hse06_ev": 3.91, "gap_in_r2scan_ev": 3.1, "levels": [{"charges": "+2/+1", "above_valence_edge_in_hse06_ev": 3.01, "below_conduction_edge_in_hse06_ev": 0.9, "above_valence_edge_in_r2scan_ev": 2.6}, {"charges": "+1/0", "above_valence_edge_in_hse06_ev": 1.97, "below_conduction_edge_in_hse06_ev": 1.94, "above_valence_edge_in_r2scan_ev": 1.31, "notes_on_hse06": ["Here neither charge is the lowest anywhere in the gap.", "Here a carrier lies mainly on the film's atoms beyond the defect's first neighbours at charge 0, in a trap that the film has anyway or that the defect made."]}, {"charges": "0/−1", "above_valence_edge_in_hse06_ev": 2.37, "below_conduction_edge_in_hse06_ev": 1.54, "above_valence_edge_in_r2scan_ev": 1.9, "notes_on_hse06": ["Here a carrier lies mainly on the film's atoms beyond the defect's first neighbours at charge 0 and −1, in a trap that the film has anyway or that the defect made."]}, {"charges": "+2/0", "above_valence_edge_in_hse06_ev": 2.49, "below_conduction_edge_in_hse06_ev": 1.42, "above_valence_edge_in_r2scan_ev": 1.95, "notes_on_hse06": ["Here a carrier lies mainly on the film's atoms beyond the defect's first neighbours at charge 0, in a trap that the film has anyway or that the defect made."]}, {"charges": "+2/−1", "above_valence_edge_in_hse06_ev": 2.45, "below_conduction_edge_in_hse06_ev": 1.46, "above_valence_edge_in_r2scan_ev": 1.94, "notes_on_hse06": ["Here a carrier lies mainly on the film's atoms beyond the defect's first neighbours at charge −1, in a trap that the film has anyway or that the defect made."]}], "vertical_levels": [{"from_charge": "+1", "to_charge": "+2", "above_valence_edge_in_hse06_ev": 1.55, "below_conduction_edge_in_hse06_ev": 2.36}], "states_in_hse06": [{"charge": "+2", "unpaired_electrons": 0, "lowest_of_the_charges_tried_at_fermi_levels": "below 2.45 eV", "formation_energy_in_r2scan_ev": -7.55, "correction_included_in_hse06_ev": 0.1, "bonds_of_the_added_W": "O at 1.72, O at 1.75, O at 1.87, O at 2.01, O at 2.20, O at 2.24 Å", "unpaired_electrons_tried_in_either_method": [0], "starts": {"HSE06": 1, "r²SCAN": 12}, "largest_force_ev_per_angstrom": 0.036, "relaxed_positions_of_atoms_that_moved_over_0.15_angstrom": {"O1": [10.63, 6.09, 6.87], "O2": [3.36, 8.04, 10.25], "O3": [12.42, 3.24, 6.56], "O4": [8.39, 5.34, 5.24], "O5": [10.56, 3.49, 11.37], "O6": [0.17, 9.35, 6.14], "O7": [3.03, 10.39, 12.01], "O9": [11.21, 1.79, 4.69], "O10": [3.31, 4.15, 4.03], "O11": [6.4, 2.68, 6.23], "O12": [9.68, 2.87, 2.52], "O13": [7.58, 2.7, 0.74], "O15": [9.73, 3.37, 6.33], "O16": [2.47, -0.71, 6.9], "O17": [4.12, 2.49, 9.68], "O18": [11.05, 2.73, 8.77], "O19": [4.39, 6.5, 12.26], "O20": [1.35, 10.98, 3.14], "O21": [1.54, 6.3, 3.74], "O22": [1.95, 4.78, 6.2], "O23": [5.13, 1.64, 0.67], "O25": [7.56, 4.57, 2.7], "O26": [6.09, 2.33, 3.42], "O28": [5.75, 8.39, 7.62], "O29": [1.74, 5.46, 11.0], "O30": [10.17, 7.19, 3.46], "O31": [10.47, 7.9, 0.86], "O32": [9.96, 8.44, 7.87], "O33": [11.88, 1.03, 2.44], "O34": [3.68, 7.96, 2.9], "O39": [6.53, 9.39, 3.79], "O40": [1.66, 2.78, -0.35], "O41": [5.41, 5.58, 7.25], "O42": [6.04, 11.42, 5.68], "O46": [4.92, 3.94, 1.5], "O47": [10.25, 10.6, 6.68], "O48": [0.88, 9.25, 8.85], "O49": [8.39, 3.14, 9.68], "O50": [11.31, 10.57, 4.32], "O51": [7.74, 6.67, 8.14], "O52": [1.48, 2.04, 3.51], "O53": [12.25, 10.21, 0.53], "O54": [4.12, 9.1, 5.38], "O55": [2.77, 4.64, 8.66], "O57": [1.97, 0.44, 9.7], "O58": [3.98, 6.49, 5.28], "O59": [1.79, 2.27, 7.77], "O60": [9.95, 11.03, 9.35], "O63": [5.84, 4.79, 4.65], "O64": [1.64, 4.27, 1.95], "O66": [13.01, 0.37, 5.93], "O67": [0.78, 8.0, 10.95], "O68": [11.65, 5.49, 1.86], "Te69": [3.35, 4.24, 10.38], "Te71": [6.76, 2.88, 10.83], "Te73": [8.95, 10.25, 8.07], "Te75": [9.98, 2.15, 10.14], "Te76": [5.37, 5.72, 1.84], "Te80": [11.59, 7.32, 2.25], "Te81": [1.03, 3.97, 7.64], "Te82": [1.18, 11.33, 0.34], "Te83": [8.16, 8.23, 3.6], "Te86": [8.87, 4.03, 1.23], "Te87": [3.35, 1.11, 8.61], "Te88": [4.23, 4.68, 5.84], "Te89": [11.81, 8.9, 10.76], "Te92": [2.78, 7.81, 4.48], "Te93": [0.35, 4.03, 0.6], "Te94": [0.58, 10.76, 7.32], "Te95": [10.23, 5.02, 5.45], "Te98": [1.45, 4.42, 3.91], "Te99": [6.59, 6.94, 6.73], "Te100": [10.95, 9.21, 5.56]}}, {"charge": "+1", "unpaired_electrons": 1, "carriers": "on or beside the defect", "formation_energy_in_r2scan_ev": -4.95, "correction_included_in_hse06_ev": 0.01, "bonds_of_the_added_W": "O at 1.73, O at 1.97, O at 1.99, O at 2.01, O at 2.03, O at 2.17 Å", "atoms_with_most_spin": [{"atom": "W102", "spin": 0.71}], "other_minima": [{"uncorrected_energy_over_this_in_hse06_ev": -0.25, "unpaired_electrons": 1, "carriers": "some trapped elsewhere in the film"}], "unpaired_electrons_tried_in_either_method": [1], "starts": {"HSE06": 2, "r²SCAN": 15}, "largest_force_ev_per_angstrom": 0.032, "relaxed_positions_of_atoms_that_moved_over_0.15_angstrom": {"O1": [10.68, 6.11, 7.16], "O2": [3.29, 7.06, 10.01], "O4": [8.44, 5.57, 5.41], "O5": [10.93, 3.53, 11.49], "O6": [0.05, 9.44, 6.47], "O7": [3.1, 10.17, 12.56], "O9": [11.2, 1.8, 4.82], "O12": [9.7, 2.78, 2.54], "O14": [8.22, 0.78, 7.16], "O15": [9.73, 3.46, 6.44], "O16": [2.56, -0.8, 6.56], "O17": [4.34, 3.06, 9.39], "O18": [11.35, 2.84, 8.86], "O19": [4.39, 6.35, 12.71], "O20": [1.23, 10.87, 3.17], "O21": [1.68, 6.42, 3.55], "O22": [1.9, 5.0, 5.95], "O27": [4.45, 11.81, 10.11], "O28": [5.74, 8.33, 7.64], "O29": [2.38, 4.56, 10.76], "O31": [10.47, 7.51, 0.8], "O32": [9.69, 8.47, 7.78], "O35": [6.84, 10.13, 10.48], "O36": [2.98, 8.07, 7.5], "O37": [4.65, 8.51, 0.41], "O38": [9.78, 0.22, 0.99], "O40": [2.91, 2.11, 0.99], "O41": [5.5, 5.54, 7.13], "O43": [8.74, 8.22, 10.18], "O44": [7.06, 11.07, 1.47], "O48": [1.3, 9.34, 9.14], "O49": [8.7, 3.09, 9.72], "O50": [11.32, 10.62, 4.53], "O51": [7.73, 6.56, 8.23], "O52": [1.43, 2.03, 3.59], "O53": [12.43, 9.22, 1.6], "O54": [4.2, 9.09, 5.36], "O55": [2.96, 5.14, 8.2], "O57": [1.97, 1.79, 10.32], "O58": [4.08, 6.51, 5.13], "O59": [1.99, 2.64, 7.59], "O60": [9.99, 11.04, 9.47], "O62": [8.83, 9.08, 5.15], "O64": [1.54, 4.38, 1.78], "O65": [11.41, 7.7, 9.63], "O66": [12.88, 0.53, 6.24], "O67": [0.85, 7.58, 10.85], "O68": [10.82, 5.06, 2.15], "Te69": [3.92, 5.08, 9.77], "Te75": [10.32, 2.21, 10.26], "Te77": [5.71, 11.39, 11.5], "Te79": [10.01, 0.87, 2.73], "Te82": [1.02, 10.77, 1.29], "Te84": [3.05, 7.87, 1.1], "Te87": [3.23, 1.58, 8.98], "Te89": [12.03, 8.8, 11.06], "Te92": [2.78, 7.81, 4.6], "Te93": [1.37, 2.94, 0.46], "Te94": [0.77, 10.86, 7.44], "Te96": [9.66, 6.98, 8.96], "Te97": [1.75, 7.48, 8.97], "Te99": [6.69, 6.94, 6.75], "Te100": [10.88, 9.28, 5.75], "Te101": [6.88, 8.13, 10.89], "W102": [0.25, 0.78, 3.83]}}, {"charge": "0", "unpaired_electrons": 0, "carriers": "some trapped elsewhere in the film", "formation_energy_in_r2scan_ev": -3.64, "bonds_of_the_added_W": "O at 1.74, O at 1.83, O at 1.87, O at 1.98, O at 1.99, O at 2.12 Å", "trapped_pairs": [{"what": "a pair of electrons", "mainly_on": [{"atom": "Te78", "share": 0.6, "from_the_added_atom_angstrom": 7.6, "bonds": "O at 1.97, O at 2.00 Å"}]}], "other_minima": [{"uncorrected_energy_over_this_in_hse06_ev": 0.13, "unpaired_electrons": 0}, {"uncorrected_energy_over_this_in_hse06_ev": 1.92, "unpaired_electrons": 0, "carriers": "on or beside the defect"}], "unpaired_electrons_tried_in_either_method": [0, 2], "starts": {"HSE06": 3, "r²SCAN": 24}, "largest_force_ev_per_angstrom": 0.034, "relaxed_positions_of_atoms_that_moved_over_0.15_angstrom": {"O1": [10.84, 5.65, 7.5], "O2": [3.37, 7.75, 10.49], "O4": [8.89, 5.26, 5.55], "O5": [10.35, 3.64, 10.98], "O6": [0.52, 9.09, 6.01], "O7": [3.06, 10.15, 12.07], "O8": [6.57, 1.79, 10.73], "O9": [11.12, 1.24, 4.68], "O10": [3.25, 3.84, 3.71], "O11": [6.8, 3.71, 6.53], "O12": [10.08, 2.89, 2.1], "O13": [7.66, 2.81, 1.08], "O14": [9.31, 0.81, 6.94], "O15": [9.91, 3.09, 6.16], "O16": [2.89, -1.18, 6.11], "O17": [3.14, 2.08, 9.99], "O18": [10.88, 2.47, 8.65], "O19": [4.1, 6.23, 12.88], "O20": [1.29, 11.15, 2.55], "O21": [1.66, 6.4, 3.89], "O22": [2.21, 4.84, 6.15], "O23": [4.97, 1.88, 1.53], "O24": [4.74, 11.42, 3.61], "O25": [8.45, 4.84, 2.99], "O26": [5.41, 2.26, 4.36], "O27": [4.95, 11.84, 9.5], "O28": [6.33, 8.56, 7.79], "O29": [1.49, 4.47, 10.83], "O30": [10.45, 7.62, 3.24], "O31": [10.39, 7.69, 0.48], "O32": [9.08, 7.84, 7.52], "O33": [11.55, 0.56, 2.15], "O34": [3.41, 8.34, 3.04], "O35": [6.99, 10.47, 10.47], "O36": [3.5, 8.07, 7.82], "O37": [4.66, 8.23, 0.8], "O38": [9.53, 0.54, 0.42], "O39": [6.79, 9.52, 3.87], "O40": [2.31, 2.64, 0.74], "O41": [5.38, 6.09, 7.01], "O42": [5.99, 11.02, 6.14], "O43": [8.57, 7.93, 10.21], "O44": [6.87, 11.24, 1.21], "O45": [7.18, 8.51, 0.85], "O46": [5.65, 4.34, 2.07], "O47": [10.78, 10.16, 6.99], "O48": [1.2, 9.14, 8.65], "O49": [8.23, 3.6, 9.2], "O50": [11.8, 10.23, 4.38], "O51": [7.53, 6.12, 8.43], "O52": [0.79, 2.19, 2.86], "O54": [4.72, 8.66, 5.54], "O55": [3.03, 4.43, 8.67], "O56": [9.01, 9.91, 2.28], "O57": [2.4, -0.13, 8.58], "O58": [4.22, 6.23, 4.57], "O59": [1.8, 2.29, 7.51], "O60": [9.89, 10.84, 9.43], "O61": [6.29, 6.11, 0.26], "O62": [9.25, 9.34, 4.97], "O63": [6.39, 5.13, 4.54], "O64": [1.02, 4.73, 2.03], "O65": [11.11, 7.84, 9.22], "O66": [13.57, 0.43, 5.44], "O67": [0.66, 7.64, 10.54], "O68": [10.93, 5.26, 1.67], "Te69": [3.27, 3.93, 10.54], "Te70": [11.1, 1.7, 6.81], "Te71": [6.38, 3.43, 12.05], "Te72": [6.46, 11.32, 4.39], "Te73": [9.08, 10.56, 7.85], "Te74": [4.64, 9.56, 7.18], "Te75": [9.53, 2.35, 9.96], "Te76": [5.37, 6.21, 1.97], "Te77": [5.73, 11.64, 11.31], "Te78": [6.75, 2.7, 8.22], "Te79": [9.75, 0.97, 2.2], "Te80": [11.56, 7.04, 1.87], "Te81": [1.33, 4.08, 7.63], "Te83": [8.46, 8.55, 3.48], "Te84": [2.83, 7.88, 1.0], "Te85": [4.05, 1.75, 3.26], "Te86": [9.15, 4.35, 1.25], "Te87": [3.56, 1.27, 8.31], "Te88": [4.9, 4.81, 5.75], "Te89": [11.86, 8.85, 10.61], "Te90": [7.87, 3.94, 4.67], "Te91": [8.2, 10.18, 0.44], "Te92": [3.04, 7.73, 4.75], "Te93": [0.54, 3.21, 1.06], "Te94": [1.18, 10.51, 7.19], "Te95": [10.86, 4.77, 5.91], "Te96": [9.46, 6.68, 8.98], "Te97": [2.18, 7.48, 9.07], "Te98": [1.55, 4.53, 4.0], "Te99": [7.12, 7.11, 6.9], "Te100": [11.28, 8.94, 5.62], "Te101": [6.75, 8.09, 10.85], "W102": [0.11, 0.56, 3.51]}}, {"charge": "−1", "unpaired_electrons": 1, "carriers": "some trapped elsewhere in the film", "lowest_of_the_charges_tried_at_fermi_levels": "above 2.45 eV", "formation_energy_in_r2scan_ev": -1.74, "correction_included_in_hse06_ev": 0.03, "bonds_of_the_added_W": "O at 1.74, O at 1.82, O at 1.85, O at 1.99, O at 2.04, O at 2.15 Å", "atoms_with_most_spin": [{"atom": "Te78", "spin": 0.71, "from_the_added_atom_angstrom": 7.4, "bonds": "O at 1.95 Å"}], "other_minima": [{"uncorrected_energy_over_this_in_hse06_ev": 0.73, "unpaired_electrons": 1}], "unpaired_electrons_tried_in_either_method": [1, 3], "starts": {"HSE06": 2, "r²SCAN": 20}, "largest_force_ev_per_angstrom": 0.023, "relaxed_positions_of_atoms_that_moved_over_0.15_angstrom": {"O1": [10.66, 5.92, 7.01], "O2": [3.44, 7.96, 10.24], "O3": [12.2, 3.62, 6.5], "O4": [8.69, 5.14, 5.27], "O5": [10.81, 3.25, 11.32], "O6": [0.57, 9.26, 6.05], "O7": [3.07, 10.26, 12.04], "O8": [6.97, 1.18, 10.33], "O9": [11.18, 1.29, 4.67], "O10": [3.37, 4.3, 3.61], "O11": [6.45, 3.54, 6.23], "O12": [9.84, 2.75, 2.36], "O13": [7.69, 2.57, 0.93], "O14": [9.52, 0.87, 7.49], "O15": [9.81, 3.09, 6.24], "O16": [2.88, -0.79, 6.52], "O17": [3.31, 2.16, 10.02], "O18": [11.04, 2.8, 8.68], "O19": [3.91, 6.2, 12.47], "O20": [1.29, 11.1, 2.6], "O21": [1.51, 6.51, 3.9], "O22": [2.15, 4.99, 6.16], "O23": [5.21, 1.49, 0.81], "O24": [4.83, 11.56, 3.36], "O25": [8.02, 4.67, 2.69], "O26": [6.0, 2.34, 3.62], "O27": [4.76, 11.57, 9.49], "O28": [6.3, 8.53, 7.61], "O29": [1.49, 4.41, 10.85], "O30": [10.44, 7.44, 3.35], "O31": [10.45, 7.52, 0.55], "O32": [8.99, 7.95, 7.74], "O33": [11.62, 0.59, 2.16], "O34": [3.43, 8.29, 2.83], "O36": [3.43, 8.14, 7.54], "O37": [4.67, 8.33, 0.56], "O38": [9.46, 0.32, 0.61], "O39": [6.75, 9.36, 3.89], "O40": [2.4, 2.71, 0.77], "O41": [5.5, 6.07, 6.97], "O42": [5.96, 11.14, 5.96], "O43": [8.64, 7.41, 10.44], "O44": [6.83, 10.9, 1.2], "O45": [7.22, 8.22, 0.94], "O46": [5.05, 3.78, 1.54], "O47": [10.76, 10.21, 6.98], "O48": [1.18, 9.19, 8.67], "O49": [8.46, 3.28, 9.91], "O50": [11.73, 10.27, 4.38], "O51": [7.64, 5.95, 8.31], "O52": [0.92, 2.17, 2.9], "O53": [12.43, 9.35, 1.2], "O54": [4.51, 9.03, 5.32], "O55": [2.97, 4.55, 8.68], "O56": [9.0, 9.66, 2.35], "O57": [2.01, 0.08, 8.91], "O58": [4.18, 6.52, 4.74], "O59": [1.7, 2.43, 7.5], "O60": [9.94, 10.43, 9.58], "O61": [6.18, 5.83, 0.42], "O62": [9.22, 9.2, 5.04], "O63": [6.17, 5.05, 4.36], "O64": [0.98, 4.75, 2.05], "O65": [11.19, 7.66, 9.29], "O66": [13.55, 0.41, 5.53], "O67": [0.77, 7.56, 10.51], "O68": [10.81, 5.09, 1.84], "Te69": [3.31, 4.0, 10.53], "Te70": [11.19, 1.91, 6.91], "Te71": [6.83, 2.93, 11.16], "Te72": [6.49, 11.24, 4.2], "Te73": [9.13, 10.54, 7.98], "Te74": [4.67, 9.63, 7.07], "Te75": [9.97, 2.12, 10.11], "Te76": [4.97, 5.6, 1.93], "Te77": [5.76, 11.26, 11.26], "Te78": [6.54, 2.31, 7.74], "Te79": [9.8, 0.8, 2.37], "Te80": [11.52, 6.83, 1.98], "Te81": [1.28, 4.21, 7.64], "Te83": [8.41, 8.35, 3.6], "Te84": [2.85, 7.98, 0.78], "Te85": [4.52, 1.99, 2.54], "Te86": [9.11, 4.09, 1.17], "Te87": [3.43, 1.14, 8.4], "Te88": [4.76, 4.92, 5.7], "Te89": [11.9, 8.72, 10.68], "Te90": [7.61, 3.76, 4.39], "Te91": [8.24, 9.89, 0.54], "Te92": [2.95, 7.94, 4.58], "Te93": [0.61, 3.19, 1.08], "Te94": [1.06, 10.66, 7.33], "Te95": [10.63, 4.75, 5.62], "Te96": [9.53, 6.55, 8.95], "Te97": [2.2, 7.55, 8.92], "Te98": [1.59, 4.64, 4.01], "Te99": [7.23, 7.07, 6.87], "Te100": [11.33, 8.99, 5.64], "Te101": [6.76, 7.77, 10.97], "W102": [0.17, 0.61, 3.56]}}]}